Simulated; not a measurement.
{"formula": "Gd2Si4CN6", "space_group": "P2_1/c", "property": "infrared spectrum", "method": {"name": "r²SCAN, from the harmonic vibrations at Γ and the Born charges, with those charges from Berry phases, and with the electronic permittivity in HSE06", "program": "dft", "known_error": "In our tests of r²SCAN on 200 measured infrared and Raman lines of 41 crystals, half of the frequencies were within 1.6% and nine in ten within 7%, soft ones worst, but no intensity was compared with a measurement; none of those tests was on a magnet."}, "notes": ["By symmetry, the optical modes are 39Ag + 39Bg, seen in Raman spectra alone; and 38Au + 37Bu, seen in infrared spectra alone.", "Only a few kinds of bond are examined in naming a mode's motion, so it may also stretch others.", "The lines are at their harmonic, transverse frequencies. Stability away from Γ wasn't calculated. Intensities are areas, averaged over directions and for a mole of the formula as it's written. A relative one has the largest as 100, and is null where symmetry forbids the line. Brackets give the direction of the field that is absorbed. Only the main shares of the kinetic energy are given.", "The remaining notes are on the crystal's structure and ground state.", "The gap in r²SCAN is typically 20 to 30% too narrow, by our tests.", "r²SCAN can choose the wrong magnetic order, or give one to a crystal that really has none."], "caution": "Some of these results are doubtful; see the notes after them.", "values": {"infrared_active_lines": 75, "strongest_line_cm-1": 762, "its_intensity_km_per_mol": 2507, "total_intensity_km_per_mol": 17527, "highest_polar_longitudinal_frequency_cm-1": 1035, "lines": [{"frequency_cm-1": 60, "symmetry": "Bg", "relative_intensity": null, "raman_active": true, "kinetic_energy": "Gd 86%"}, {"frequency_cm-1": 62, "symmetry": "Ag", "relative_intensity": null, "raman_active": true, "kinetic_energy": "Gd 70%, N 21%"}, {"frequency_cm-1": 69, "symmetry": "Bu (⊥ b)", "relative_intensity": 2, "raman_active": false, "kinetic_energy": "Gd 85%"}, {"frequency_cm-1": 78, "symmetry": "Ag", "relative_intensity": null, "raman_active": true, "kinetic_energy": "Gd 62%, N 29%"}, {"frequency_cm-1": 81, "symmetry": "Au (∥ b)", "relative_intensity": 0, "raman_active": false, "kinetic_energy": "Gd 93%"}, {"frequency_cm-1": 86, "symmetry": "Au (∥ b)", "relative_intensity": 3, "raman_active": false, "kinetic_energy": "Gd 78%"}, {"frequency_cm-1": 89, "symmetry": "Ag", "relative_intensity": null, "raman_active": true, "kinetic_energy": "Gd 77%, N 16%"}, {"frequency_cm-1": 94, "symmetry": "Bg", "relative_intensity": null, "raman_active": true, "kinetic_energy": "Gd 78%, N 16%"}, {"frequency_cm-1": 94, "symmetry": "Au (∥ b)", "relative_intensity": 0, "raman_active": false, "kinetic_energy": "Gd 95%"}, {"frequency_cm-1": 95, "symmetry": "Bu (⊥ b)", "relative_intensity": 0, "raman_active": false, "kinetic_energy": "Gd 96%"}, {"frequency_cm-1": 99, "symmetry": "Ag", "relative_intensity": null, "raman_active": true, "kinetic_energy": "Gd 73%, N 15%"}, {"frequency_cm-1": 112, "symmetry": "Bg", "relative_intensity": null, "raman_active": true, "kinetic_energy": "Gd 94%"}, {"frequency_cm-1": 117, "symmetry": "Bg", "relative_intensity": null, "raman_active": true, "kinetic_energy": "Gd 88%"}, {"frequency_cm-1": 118, "symmetry": "Bu (⊥ b)", "relative_intensity": 0, "raman_active": false, "kinetic_energy": "Gd 91%"}, {"frequency_cm-1": 122, "symmetry": "Au (∥ b)", "relative_intensity": 5, "raman_active": false, "kinetic_energy": "Gd 68%, N 19%"}, {"frequency_cm-1": 128, "symmetry": "Ag", "relative_intensity": null, "raman_active": true, "kinetic_energy": "Gd 63%, N 19%, Si 17%"}, {"frequency_cm-1": 132, "symmetry": "Ag", "relative_intensity": null, "raman_active": true, "kinetic_energy": "Gd 87%"}, {"frequency_cm-1": 133, "symmetry": "Au (∥ b)", "relative_intensity": 1, "raman_active": false, "kinetic_energy": "Gd 92%"}, {"frequency_cm-1": 137, "symmetry": "Bg", "relative_intensity": null, "raman_active": true, "kinetic_energy": "Gd 96%"}, {"frequency_cm-1": 149, "symmetry": "Bu (⊥ b)", "relative_intensity": 8, "raman_active": false, "kinetic_energy": "N 40%, Gd 37%, Si 20%"}, {"frequency_cm-1": 153, "symmetry": "Ag", "relative_intensity": null, "raman_active": true, "kinetic_energy": "Gd 81%"}, {"frequency_cm-1": 155, "symmetry": "Bg", "relative_intensity": null, "raman_active": true, "kinetic_energy": "Gd 96%"}, {"frequency_cm-1": 161, "symmetry": "Bu (⊥ b)", "relative_intensity": 2, "raman_active": false, "kinetic_energy": "Gd 89%"}, {"frequency_cm-1": 170, "symmetry": "Bu (⊥ b)", "relative_intensity": 15, "raman_active": false, "kinetic_energy": "Gd 41%, Si 29%, N 26%"}, {"frequency_cm-1": 174, "symmetry": "Au (∥ b)", "relative_intensity": 6, "raman_active": false, "kinetic_energy": "Gd 77%"}, {"frequency_cm-1": 184, "symmetry": "Ag", "relative_intensity": null, "raman_active": true, "kinetic_energy": "N 35%, Gd 34%, Si 27%"}, {"frequency_cm-1": 193, "symmetry": "Bg", "relative_intensity": null, "raman_active": true, "kinetic_energy": "N 33%, Si 33%, Gd 31%"}, {"frequency_cm-1": 208, "symmetry": "Ag", "relative_intensity": null, "raman_active": true, "kinetic_energy": "Si 45%, N 34%"}, {"frequency_cm-1": 208, "symmetry": "Bu (⊥ b)", "relative_intensity": 4, "raman_active": false, "kinetic_energy": "N 55%, Si 27%"}, {"frequency_cm-1": 214, "symmetry": "Ag", "relative_intensity": null, "raman_active": true, "kinetic_energy": "Si 49%, N 38%"}, {"frequency_cm-1": 222, "symmetry": "Au (∥ b)", "relative_intensity": 1, "raman_active": false, "kinetic_energy": "Si 46%, N 39%"}, {"frequency_cm-1": 231, "symmetry": "Bg", "relative_intensity": null, "raman_active": true, "kinetic_energy": "N 62%, Si 32%"}, {"frequency_cm-1": 242, "symmetry": "Ag", "relative_intensity": null, "raman_active": true, "kinetic_energy": "Si 46%, N 41%"}, {"frequency_cm-1": 247, "symmetry": "Bu (⊥ b)", "relative_intensity": 0, "raman_active": false, "kinetic_energy": "N 69%, Si 21%"}, {"frequency_cm-1": 250, "symmetry": "Au (∥ b)", "relative_intensity": 0, "raman_active": false, "kinetic_energy": "N 66%, Si 29%"}, {"frequency_cm-1": 251, "symmetry": "Ag", "relative_intensity": null, "raman_active": true, "kinetic_energy": "N 54%, Si 39%"}, {"frequency_cm-1": 265, "symmetry": "Au (∥ b)", "relative_intensity": 0, "raman_active": false, "kinetic_energy": "N 59%, Si 39%"}, {"frequency_cm-1": 267, "symmetry": "Bu (⊥ b)", "relative_intensity": 0, "raman_active": false, "kinetic_energy": "N 56%, Si 41%"}, {"frequency_cm-1": 268, "symmetry": "Bg", "relative_intensity": null, "raman_active": true, "kinetic_energy": "N 75%, Si 22%"}, {"frequency_cm-1": 276, "symmetry": "Bg", "relative_intensity": null, "raman_active": true, "kinetic_energy": "N 58%, Si 34%"}, {"frequency_cm-1": 283, "symmetry": "Bu (⊥ b)", "relative_intensity": 0, "raman_active": false, "kinetic_energy": "N 63%, Si 36%"}, {"frequency_cm-1": 291, "symmetry": "Au (∥ b)", "relative_intensity": 0, "raman_active": false, "kinetic_energy": "N 57%, Si 35%"}, {"frequency_cm-1": 296, "symmetry": "Bg", "relative_intensity": null, "raman_active": true, "kinetic_energy": "Si 50%, N 44%"}, {"frequency_cm-1": 306, "symmetry": "Au (∥ b)", "relative_intensity": 0, "raman_active": false, "kinetic_energy": "N 56%, Si 39%"}, {"frequency_cm-1": 315, "symmetry": "Bg", "relative_intensity": null, "raman_active": true, "kinetic_energy": "Si 48%, N 47%"}, {"frequency_cm-1": 324, "symmetry": "Ag", "relative_intensity": null, "raman_active": true, "kinetic_energy": "N 54%, Si 42%"}, {"frequency_cm-1": 327, "symmetry": "Au (∥ b)", "relative_intensity": 0, "raman_active": false, "kinetic_energy": "Si 53%, N 38%"}, {"frequency_cm-1": 336, "symmetry": "Au (∥ b)", "relative_intensity": 2, "raman_active": false, "kinetic_energy": "Si 52%, N 43%"}, {"frequency_cm-1": 339, "symmetry": "Bg", "relative_intensity": null, "raman_active": true, "kinetic_energy": "N 64%, Si 31%"}, {"frequency_cm-1": 341, "symmetry": "Ag", "relative_intensity": null, "raman_active": true, "kinetic_energy": "Si 50%, N 46%"}, {"frequency_cm-1": 353, "symmetry": "Bu (⊥ b)", "relative_intensity": 6, "raman_active": false, "kinetic_energy": "N 52%, Si 47%"}, {"frequency_cm-1": 358, "symmetry": "Au (∥ b)", "relative_intensity": 2, "raman_active": false, "kinetic_energy": "N 53%, Si 45%"}, {"frequency_cm-1": 361, "symmetry": "Bg", "relative_intensity": null, "raman_active": true, "kinetic_energy": "Si 66%, N 30%"}, {"frequency_cm-1": 371, "symmetry": "Ag", "relative_intensity": null, "raman_active": true, "kinetic_energy": "N 54%, Si 41%"}, {"frequency_cm-1": 371, "symmetry": "Bu (⊥ b)", "relative_intensity": 8, "raman_active": false, "kinetic_energy": "Si 54%, N 44%"}, {"frequency_cm-1": 377, "symmetry": "Bg", "relative_intensity": null, "raman_active": true, "kinetic_energy": "Si 71%, N 27%"}, {"frequency_cm-1": 387, "symmetry": "Bu (⊥ b)", "relative_intensity": 9, "raman_active": false, "kinetic_energy": "Si 56%, N 40%"}, {"frequency_cm-1": 390, "symmetry": "Ag", "relative_intensity": null, "raman_active": true, "kinetic_energy": "N 49%, Si 47%"}, {"frequency_cm-1": 396, "symmetry": "Bg", "relative_intensity": null, "raman_active": true, "kinetic_energy": "Si 70%, N 27%"}, {"frequency_cm-1": 397, "symmetry": "Au (∥ b)", "relative_intensity": 11, "raman_active": false, "kinetic_energy": "N 57%, Si 40%"}, {"frequency_cm-1": 398, "symmetry": "Bu (⊥ b)", "relative_intensity": 20, "raman_active": false, "kinetic_energy": "N 48%, Si 48%"}, {"frequency_cm-1": 409, "symmetry": "Au (∥ b)", "relative_intensity": 0, "raman_active": false, "kinetic_energy": "Si 52%, N 44%"}, {"frequency_cm-1": 409, "symmetry": "Ag", "relative_intensity": null, "raman_active": true, "kinetic_energy": "N 59%, Si 38%"}, {"frequency_cm-1": 409, "symmetry": "Bg", "relative_intensity": null, "raman_active": true, "kinetic_energy": "Si 67%, N 29%"}, {"frequency_cm-1": 410, "symmetry": "Bu (⊥ b)", "relative_intensity": 17, "raman_active": false, "kinetic_energy": "Si 49%, N 48%"}, {"frequency_cm-1": 418, "symmetry": "Bu (⊥ b)", "relative_intensity": 2, "raman_active": false, "kinetic_energy": "Si 71%"}, {"frequency_cm-1": 429, "symmetry": "Ag", "relative_intensity": null, "raman_active": true, "kinetic_energy": "N 59%, Si 40%"}, {"frequency_cm-1": 430, "symmetry": "Au (∥ b)", "relative_intensity": 1, "raman_active": false, "kinetic_energy": "N 51%, Si 46%"}, {"frequency_cm-1": 433, "symmetry": "Bg", "relative_intensity": null, "raman_active": true, "kinetic_energy": "Si 48%, N 45%"}, {"frequency_cm-1": 442, "symmetry": "Bg", "relative_intensity": null, "raman_active": true, "kinetic_energy": "N 53%, Si 45%"}, {"frequency_cm-1": 443, "symmetry": "Bu (⊥ b)", "relative_intensity": 5, "raman_active": false, "kinetic_energy": "Si 53%, N 43%"}, {"frequency_cm-1": 450, "symmetry": "Ag", "relative_intensity": null, "raman_active": true, "kinetic_energy": "N 52%, Si 46%"}, {"frequency_cm-1": 450, "symmetry": "Au (∥ b)", "relative_intensity": 2, "raman_active": false, "kinetic_energy": "N 59%, Si 38%"}, {"frequency_cm-1": 453, "symmetry": "Bu (⊥ b)", "relative_intensity": 4, "raman_active": false, "kinetic_energy": "N 60%, Si 39%"}, {"frequency_cm-1": 465, "symmetry": "Bg", "relative_intensity": null, "raman_active": true, "kinetic_energy": "N 51%, Si 38%"}, {"frequency_cm-1": 479, "symmetry": "Ag", "relative_intensity": null, "raman_active": true, "kinetic_energy": "N 62%, Si 35%"}, {"frequency_cm-1": 483, "symmetry": "Bu (⊥ b)", "relative_intensity": 0, "raman_active": false, "kinetic_energy": "N 63%, Si 35%"}, {"frequency_cm-1": 491, "symmetry": "Au (∥ b)", "relative_intensity": 9, "raman_active": false, "kinetic_energy": "Si 55%, N 39%"}, {"frequency_cm-1": 511, "symmetry": "Bu (⊥ b)", "relative_intensity": 2, "raman_active": false, "kinetic_energy": "N 72%, Si 27%"}, {"frequency_cm-1": 515, "symmetry": "Au (∥ b)", "relative_intensity": 0, "raman_active": false, "kinetic_energy": "N 55%, Si 42%"}, {"frequency_cm-1": 524, "symmetry": "Bg", "relative_intensity": null, "raman_active": true, "kinetic_energy": "Si 52%, N 45%"}, {"frequency_cm-1": 526, "symmetry": "Bg", "relative_intensity": null, "raman_active": true, "kinetic_energy": "N 74%, Si 20%"}, {"frequency_cm-1": 530, "symmetry": "Bg", "relative_intensity": null, "raman_active": true, "kinetic_energy": "N 74%, Si 24%"}, {"frequency_cm-1": 531, "symmetry": "Ag", "relative_intensity": null, "raman_active": true, "kinetic_energy": "N 82%, Si 18%"}, {"frequency_cm-1": 540, "symmetry": "Ag", "relative_intensity": null, "raman_active": true, "kinetic_energy": "N 73%, Si 26%"}, {"frequency_cm-1": 540, "symmetry": "Au (∥ b)", "relative_intensity": 0, "raman_active": false, "kinetic_energy": "Si 53%, N 39%"}, {"frequency_cm-1": 548, "symmetry": "Au (∥ b)", "relative_intensity": 0, "raman_active": false, "kinetic_energy": "N 73%, Si 27%"}, {"frequency_cm-1": 557, "symmetry": "Bu (⊥ b)", "relative_intensity": 5, "raman_active": false, "kinetic_energy": "N 69%, Si 29%"}, {"frequency_cm-1": 573, "symmetry": "Bg", "relative_intensity": null, "raman_active": true, "kinetic_energy": "Si 65%, N 29%"}, {"frequency_cm-1": 579, "symmetry": "Ag", "relative_intensity": null, "raman_active": true, "kinetic_energy": "Si 74%, N 26%"}, {"frequency_cm-1": 583, "symmetry": "Au (∥ b)", "relative_intensity": 1, "raman_active": false, "kinetic_energy": "Si 67%, N 31%"}, {"frequency_cm-1": 608, "symmetry": "Ag", "relative_intensity": null, "raman_active": true, "kinetic_energy": "Si 82%, N 16%"}, {"frequency_cm-1": 645, "symmetry": "Bu (⊥ b)", "relative_intensity": 2, "raman_active": false, "kinetic_energy": "Si 75%, N 23%"}, {"frequency_cm-1": 663, "symmetry": "Bg", "relative_intensity": null, "raman_active": true, "kinetic_energy": "N 56%, Si 30%", "motion": "stretches Si–N"}, {"frequency_cm-1": 667, "symmetry": "Au (∥ b)", "relative_intensity": 11, "raman_active": false, "kinetic_energy": "N 58%, Si 29%", "motion": "stretches Si–N"}, {"frequency_cm-1": 673, "symmetry": "Ag", "relative_intensity": null, "raman_active": true, "kinetic_energy": "N 43%, Si 39%, C 18%"}, {"frequency_cm-1": 678, "symmetry": "Bu (⊥ b)", "relative_intensity": 1, "raman_active": false, "kinetic_energy": "N 50%, Si 34%, C 16%", "motion": "stretches Si–N"}, {"frequency_cm-1": 679, "symmetry": "Au (∥ b)", "relative_intensity": 5, "raman_active": false, "kinetic_energy": "N 53%, Si 41%", "motion": "stretches Si–N"}, {"frequency_cm-1": 689, "symmetry": "Bg", "relative_intensity": null, "raman_active": true, "kinetic_energy": "N 93%"}, {"frequency_cm-1": 691, "symmetry": "Ag", "relative_intensity": null, "raman_active": true, "kinetic_energy": "N 56%, Si 33%", "motion": "stretches Si–N"}, {"frequency_cm-1": 691, "symmetry": "Bu (⊥ b)", "relative_intensity": 6, "raman_active": false, "kinetic_energy": "N 58%, Si 40%", "motion": "stretches Si–N"}, {"frequency_cm-1": 695, "symmetry": "Au (∥ b)", "relative_intensity": 3, "raman_active": false, "kinetic_energy": "N 66%, Si 21%"}, {"frequency_cm-1": 702, "symmetry": "Bu (⊥ b)", "relative_intensity": 0, "raman_active": false, "kinetic_energy": "N 71%, Si 17%"}, {"frequency_cm-1": 702, "symmetry": "Au (∥ b)", "relative_intensity": 48, "raman_active": false, "kinetic_energy": "N 52%, Si 37%", "motion": "stretches Si–N"}, {"frequency_cm-1": 715, "symmetry": "Bg", "relative_intensity": null, "raman_active": true, "kinetic_energy": "N 61%, Si 38%", "motion": "stretches Si–N"}, {"frequency_cm-1": 718, "symmetry": "Bu (⊥ b)", "relative_intensity": 8, "raman_active": false, "kinetic_energy": "N 36%, Si 35%, C 29%"}, {"frequency_cm-1": 719, "symmetry": "Ag", "relative_intensity": null, "raman_active": true, "kinetic_energy": "N 57%, C 24%, Si 20%"}, {"frequency_cm-1": 719, "symmetry": "Bu (⊥ b)", "relative_intensity": 12, "raman_active": false, "kinetic_energy": "Si 46%, N 37%, C 17%"}, {"frequency_cm-1": 720, "symmetry": "Bg", "relative_intensity": null, "raman_active": true, "kinetic_energy": "Si 38%, N 37%, C 25%"}, {"frequency_cm-1": 722, "symmetry": "Au (∥ b)", "relative_intensity": 39, "raman_active": false, "kinetic_energy": "N 52%, Si 32%, C 15%", "motion": "stretches Si–N"}, {"frequency_cm-1": 729, "symmetry": "Ag", "relative_intensity": null, "raman_active": true, "kinetic_energy": "N 57%, Si 38%", "motion": "stretches Si–N"}, {"frequency_cm-1": 731, "symmetry": "Bg", "relative_intensity": null, "raman_active": true, "kinetic_energy": "N 45%, Si 37%, C 19%", "motion": "stretches Si–N"}, {"frequency_cm-1": 735, "symmetry": "Ag", "relative_intensity": null, "raman_active": true, "kinetic_energy": "Si 44%, N 43%", "motion": "stretches Si–N"}, {"frequency_cm-1": 744, "symmetry": "Au (∥ b)", "relative_intensity": 1, "raman_active": false, "kinetic_energy": "N 44%, Si 38%, C 18%", "motion": "stretches Si–N"}, {"frequency_cm-1": 752, "symmetry": "Ag", "relative_intensity": null, "raman_active": true, "kinetic_energy": "C 38%, N 34%, Si 28%"}, {"frequency_cm-1": 757, "symmetry": "Bu (⊥ b)", "relative_intensity": 36, "raman_active": false, "kinetic_energy": "N 58%, C 23%, Si 19%"}, {"frequency_cm-1": 758, "symmetry": "Au (∥ b)", "relative_intensity": 0, "raman_active": false, "kinetic_energy": "C 52%, Si 27%, N 21%"}, {"frequency_cm-1": 762, "symmetry": "Bu (⊥ b)", "relative_intensity": 100, "raman_active": false, "kinetic_energy": "C 40%, Si 35%, N 25%"}, {"frequency_cm-1": 763, "symmetry": "Ag", "relative_intensity": null, "raman_active": true, "kinetic_energy": "C 42%, Si 33%, N 25%"}, {"frequency_cm-1": 765, "symmetry": "Bg", "relative_intensity": null, "raman_active": true, "kinetic_energy": "C 48%, N 28%, Si 25%"}, {"frequency_cm-1": 781, "symmetry": "Ag", "relative_intensity": null, "raman_active": true, "kinetic_energy": "N 44%, Si 34%, C 22%", "motion": "stretches Si–N"}, {"frequency_cm-1": 781, "symmetry": "Bg", "relative_intensity": null, "raman_active": true, "kinetic_energy": "N 61%, C 21%, Si 17%"}, {"frequency_cm-1": 784, "symmetry": "Bu (⊥ b)", "relative_intensity": 84, "raman_active": false, "kinetic_energy": "N 48%, Si 29%, C 23%", "motion": "stretches Si–N"}, {"frequency_cm-1": 814, "symmetry": "Au (∥ b)", "relative_intensity": 2, "raman_active": false, "kinetic_energy": "N 46%, Si 33%, C 21%", "motion": "stretches Si–N"}, {"frequency_cm-1": 824, "symmetry": "Ag", "relative_intensity": null, "raman_active": true, "kinetic_energy": "N 76%, Si 23%", "motion": "stretches Si–N"}, {"frequency_cm-1": 827, "symmetry": "Bg", "relative_intensity": null, "raman_active": true, "kinetic_energy": "N 68%, Si 22%", "motion": "stretches Si–N"}, {"frequency_cm-1": 835, "symmetry": "Bu (⊥ b)", "relative_intensity": 30, "raman_active": false, "kinetic_energy": "N 73%, Si 21%", "motion": "stretches Si–N"}, {"frequency_cm-1": 844, "symmetry": "Au (∥ b)", "relative_intensity": 0, "raman_active": false, "kinetic_energy": "N 67%, Si 24%", "motion": "stretches Si–N"}, {"frequency_cm-1": 848, "symmetry": "Bg", "relative_intensity": null, "raman_active": true, "kinetic_energy": "N 62%, Si 24%", "motion": "stretches Si–N"}, {"frequency_cm-1": 853, "symmetry": "Ag", "relative_intensity": null, "raman_active": true, "kinetic_energy": "N 57%, C 22%, Si 20%", "motion": "stretches Si–N"}, {"frequency_cm-1": 860, "symmetry": "Au (∥ b)", "relative_intensity": 9, "raman_active": false, "kinetic_energy": "C 77%"}, {"frequency_cm-1": 860, "symmetry": "Bg", "relative_intensity": null, "raman_active": true, "kinetic_energy": "N 51%, C 29%, Si 20%", "motion": "stretches Si–N"}, {"frequency_cm-1": 860, "symmetry": "Ag", "relative_intensity": null, "raman_active": true, "kinetic_energy": "C 54%, N 34%"}, {"frequency_cm-1": 866, "symmetry": "Bu (⊥ b)", "relative_intensity": 32, "raman_active": false, "kinetic_energy": "N 75%, Si 20%", "motion": "stretches Si–N"}, {"frequency_cm-1": 880, "symmetry": "Au (∥ b)", "relative_intensity": 23, "raman_active": false, "kinetic_energy": "N 77%, Si 16%", "motion": "stretches Si–N"}, {"frequency_cm-1": 882, "symmetry": "Bu (⊥ b)", "relative_intensity": 11, "raman_active": false, "kinetic_energy": "N 63%, Si 20%, C 17%", "motion": "stretches Si–N"}, {"frequency_cm-1": 886, "symmetry": "Bu (⊥ b)", "relative_intensity": 3, "raman_active": false, "kinetic_energy": "C 45%, N 37%, Si 18%", "motion": "stretches Si–N"}, {"frequency_cm-1": 887, "symmetry": "Ag", "relative_intensity": null, "raman_active": true, "kinetic_energy": "N 77%, Si 21%", "motion": "stretches Si–N"}, {"frequency_cm-1": 894, "symmetry": "Ag", "relative_intensity": null, "raman_active": true, "kinetic_energy": "N 81%", "motion": "stretches Si–N"}, {"frequency_cm-1": 895, "symmetry": "Au (∥ b)", "relative_intensity": 5, "raman_active": false, "kinetic_energy": "N 79%, Si 18%", "motion": "stretches Si–N"}, {"frequency_cm-1": 902, "symmetry": "Bg", "relative_intensity": null, "raman_active": true, "kinetic_energy": "N 76%, Si 18%", "motion": "stretches Si–N"}, {"frequency_cm-1": 905, "symmetry": "Bu (⊥ b)", "relative_intensity": 16, "raman_active": false, "kinetic_energy": "N 72%", "motion": "stretches Si–N"}, {"frequency_cm-1": 910, "symmetry": "Bg", "relative_intensity": null, "raman_active": true, "kinetic_energy": "N 59%, C 20%, Si 20%", "motion": "stretches Si–N"}, {"frequency_cm-1": 911, "symmetry": "Au (∥ b)", "relative_intensity": 2, "raman_active": false, "kinetic_energy": "N 76%, Si 17%", "motion": "stretches Si–N"}, {"frequency_cm-1": 913, "symmetry": "Ag", "relative_intensity": null, "raman_active": true, "kinetic_energy": "N 85%", "motion": "stretches Si–N"}, {"frequency_cm-1": 915, "symmetry": "Bg", "relative_intensity": null, "raman_active": true, "kinetic_energy": "N 69%, Si 25%", "motion": "stretches Si–N"}, {"frequency_cm-1": 916, "symmetry": "Au (∥ b)", "relative_intensity": 13, "raman_active": false, "kinetic_energy": "N 84%, Si 15%", "motion": "stretches Si–N"}, {"frequency_cm-1": 935, "symmetry": "Bg", "relative_intensity": null, "raman_active": true, "kinetic_energy": "N 50%, C 27%, Si 24%", "motion": "stretches Si–N"}, {"frequency_cm-1": 957, "symmetry": "Bu (⊥ b)", "relative_intensity": 12, "raman_active": false, "kinetic_energy": "N 78%, Si 20%", "motion": "stretches Si–N"}, {"frequency_cm-1": 971, "symmetry": "Ag", "relative_intensity": null, "raman_active": true, "kinetic_energy": "N 83%, Si 16%", "motion": "stretches Si–N"}, {"frequency_cm-1": 972, "symmetry": "Bu (⊥ b)", "relative_intensity": 15, "raman_active": false, "kinetic_energy": "N 80%, Si 17%", "motion": "stretches Si–N"}, {"frequency_cm-1": 1017, "symmetry": "Bg", "relative_intensity": null, "raman_active": true, "kinetic_energy": "N 77%, Si 22%", "motion": "stretches Si–N"}, {"frequency_cm-1": 1019, "symmetry": "Au (∥ b)", "relative_intensity": 6, "raman_active": false, "kinetic_energy": "N 77%, Si 23%", "motion": "stretches Si–N"}]}, "structure": {"cell": {"a": 5.953, "b": 9.961, "c": 11.951, "beta": 119.62}, "sites": [["Gd", "4e", 0.1612, 0.0882, 0.4212], ["Gd", "4e", 0.1665, 0.0615, 0.9032], ["Si", "4e", 0.1749, 0.2298, 0.6604], ["Si", "4e", 0.3038, 0.7096, 0.8243], ["Si", "4e", 0.3367, 0.7091, 0.5785], ["Si", "4e", 0.4908, 0.5196, 0.2471], ["C", "4e", 0.4767, 0.7076, 0.2441], ["N", "4e", 0.0019, 0.2064, 0.0043], ["N", "4e", 0.0134, 0.2355, 0.2449], ["N", "4e", 0.1971, 0.0565, 0.6395], ["N", "4e", 0.2742, 0.5387, 0.7862], ["N", "4e", 0.439, 0.542, 0.6036], ["N", "4e", 0.4649, 0.7257, 0.989]], "relaxed_in": "r²SCAN", "starting_structure": "a calculated one from the Materials Project"}, "ground_state": {"method": "r²SCAN", "program": "dft", "energy_above_hull_meV_per_atom": 0, "magnetic_order": "antiferromagnetic", "kind_of_order_is_decided_in_this_method": false}, "notes_on_the_results": {"notes": ["Those differ slightly, which adds to the error of any difference between the runs, and can by itself fail a check.", "The field's k-mesh was a little too coarse. So HSE06's response is corrected by half of the change that PBEsol shows from that mesh to a converged one, since HSE06's electronic permittivity changed by about that share in our tests. Uncorrected, the mean electronic permittivity is 5.05. In our tests HSE06's electronic permittivity was 5% below the measured one in MnO, and 7 to 25% below PBEsol+U's in four oxides.", "The second strongest line, at 784 cm⁻¹, is 84% as strong as the strongest, so a small error could make them change places.", "The Born charges, as means over directions and each element's atoms, are 3.98 for Gd, 3.10 for Si, −2.53 for C and −2.97 for N. A line's dipole needn't follow from the mean Born charges, since their principal values run from −3.66 to −2.05 for N.", "The remaining notes are on the crystal's structure and ground state.", "The magnetic order is undecided, since the lowest states are too close to rank with confidence."]}, "run_times": {"this_property": ["r²SCAN finite-difference Γ-point phonons with their ground state (52 atoms, 16 k-points, spin-polarised): 99 min on 16 vCPUs (Intel Xeon).", "r²SCAN single point with Berry-phase polarisation, 79 runs (52 atoms, 36 k-points, spin-polarised): 38 s to 3.7 min each on 16 vCPUs, summing to 1.9 h.", "HSE06 single point (52 atoms, 4 k-points, spin-polarised): 4.1 min on 16 vCPUs (Intel Xeon).", "HSE06 DFPT permittivity and Born charges with their ground state (52 atoms, 4 k-points, spin-polarised): 64 min on 32 vCPUs (Intel Xeon).", "PBEsol single point, 2 runs (52 atoms, spin-polarised): 20 s (16 k-points) and 57 s (60 k-points) on 16 vCPUs (Intel Xeon).", "PBEsol single point with band energies, 2 runs (52 atoms, 60 k-points, spin-polarised): 2.1 min (bands at 69 k-points) and 2.2 min (bands at 25 k-points) on 16 vCPUs (Intel Xeon).", "PBEsol DFPT permittivity and Born charges with their ground state (52 atoms, 4 k-points, spin-polarised): 5.7 min on 16 vCPUs (Intel Xeon).", "PBEsol DFPT permittivity and Born charges with their ground state (52 atoms, 24 k-points, further k-points of its own for the field's response, spin-polarised): 4.4 min on 16 vCPUs (Intel Xeon).", "Together these used 96 vCPU-hours."]}}